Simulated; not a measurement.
{"formula": "La5YS6", "space_group": "C2/m", "property": "band gap", "method": {"name": "HSE06, without phonons or spin–orbit coupling", "program": "dft", "known_error": "In our tests HSE06 closed several narrow gaps, of up to 0.3 eV, and an optical one of 0.75 eV. A zero can also be false where the real crystal has a lower symmetry."}, "notes": ["The calculation keeps the crystal's symmetry, so it could miss a gap that needs orbitals or charges to order, or atoms to pair."], "values": {"band_gap_eV": 0.0}, "structure": {"cell": {"a": 7.141, "b": 12.365, "c": 7.14, "beta": 109.51}, "sites": [["La", "2a", 0, 0, 0], ["La", "4g", 0, 0.3298, 0], ["La", "4h", 0, 0.1662, 0.5], ["Y", "2d", 0, 0.5, 0.5], ["S", "4i", 0.2607, 0, 0.745], ["S", "8j", 0.2408, 0.3392, 0.7409]], "relaxed_in": "r²SCAN", "starting_structure": "a calculated one from the Alexandria database"}, "ground_state": {"method": "r²SCAN", "program": "dft", "energy_above_hull_meV_per_atom": 8, "band_gap_eV": 0.0, "magnetic_order": "none"}, "run_times": {"this_property": ["HSE06 single point with band energies (12 atoms, 63 k-points, bands at 12 k-points): 7.4 min on 16 vCPUs (AMD EPYC)."]}}